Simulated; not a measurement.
{"series": "The ions of TiF2Clₙ, in the gas", "what_changes": "the number of Cl ligands, n", "about": "These values are gathered from the members' own records, and the series may have further members that aren't given here. A pair of members is compared in the methods that have both. The methods disagree on it if two put it in opposite orders, each by more than any stated margin, and it's otherwise too close to tell if one is within that margin. Signs are counted likewise. A percentage is null where the mean size is within the margin. Agreement between methods doesn't show that they're right.", "quantities": [{"quantity": "the vertical ionisation energy, in eV", "methods_and_checks": ["Single points in PySCF, in a triple-zeta basis with diffuse functions (quadruple zeta for CCSD(T)), on ωB97X-D3(BJ) structures, with a shared spin–orbit shift and, unless the value is vertical, zero-point energy. A member may never have been made. The check that follows covers only the members that are marked as within it. On 24 measured vertical ionisation energies of transition metals' compounds (d⁰ and d¹⁰ halides and oxides, metallocenes and two carbonyls), ωB97M-V is off by a mean of 0.22 eV (2.3%), which passes the limit of 5% that was set beforehand, as do its trends."], "members": [{"member": "TiF2", "note": "It's within the check.", "ωB97M-V": 8.05, "PBE0-D3(BJ)": 8.13, "r²SCAN-D4": 8.08, "B2GP-PLYP-D3(BJ)": 8.08, "CCSD(T)": 8.08}, {"member": "TiF2Cl", "note": "It's within the check. CCSD(T) is unsure, since its triples move it by 0.72 eV for this value.", "ωB97M-V": 9.73, "PBE0-D3(BJ)": 9.59, "r²SCAN-D4": 9.21, "B2GP-PLYP-D3(BJ)": 9.46, "CCSD(T)": 9.54}, {"member": "TiF2Cl2", "note": "It's within the check.", "ωB97M-V": 12.25, "PBE0-D3(BJ)": 11.98, "r²SCAN-D4": 11.81, "B2GP-PLYP-D3(BJ)": 12.19, "CCSD(T)": 12.27}], "agreement": {"margin": 0.05, "all methods": {"on_each_member's_sign": {"agree": 3, "disagree": 0}, "on_each_pair's_order": {"agree": 3, "disagree": 0}}, "PBE0-D3(BJ) against ωB97M-V": {"on_each_member's_sign": {"agree": 3, "disagree": 0}, "on_each_pair's_order": {"agree": 3, "disagree": 0}, "mean_difference": -0.11, "mean_absolute_difference_as_percent_of_the_mean_size": 1.6, "mean_absolute_difference_in_changes_between_members_as_percent_of_their_mean_size": 8.3}, "r²SCAN-D4 against ωB97M-V": {"on_each_member's_sign": {"agree": 3, "disagree": 0}, "on_each_pair's_order": {"agree": 3, "disagree": 0}, "mean_difference": -0.31, "mean_absolute_difference_as_percent_of_the_mean_size": 3.3, "mean_absolute_difference_in_changes_between_members_as_percent_of_their_mean_size": 13.1}, "B2GP-PLYP-D3(BJ) against ωB97M-V": {"on_each_member's_sign": {"agree": 3, "disagree": 0}, "on_each_pair's_order": {"agree": 3, "disagree": 0}, "mean_difference": -0.1, "mean_absolute_difference_as_percent_of_the_mean_size": 1.2, "mean_absolute_difference_in_changes_between_members_as_percent_of_their_mean_size": 7.1}, "CCSD(T) against ωB97M-V": {"on_each_member's_sign": {"agree": 3, "disagree": 0}, "on_each_pair's_order": {"agree": 3, "disagree": 0}, "mean_difference": -0.0467, "mean_absolute_difference_as_percent_of_the_mean_size": 0.8, "mean_absolute_difference_in_changes_between_members_as_percent_of_their_mean_size": 5.2}}}, {"quantity": "the adiabatic ionisation energy, in eV", "methods_and_checks": ["Single points in PySCF, in a triple-zeta basis with diffuse functions (quadruple zeta for CCSD(T)), on ωB97X-D3(BJ) structures, with a shared spin–orbit shift and, unless the value is vertical, zero-point energy. A member may never have been made. Each ion has the lowest form that any start reached. Other isomers weren't searched for, and may lie lower. The check that follows covers only the members that are marked as within it. On 23 measured adiabatic ionisation energies of transition metals' compounds (small oxides, carbonyls, Cp compounds and three monofluorides), ωB97M-V is off by a mean of 0.22 eV (2.9%), which passes the limit of 5% that was set beforehand, as do its trends."], "members": [{"member": "TiF2", "ωB97M-V": 7.85, "PBE0-D3(BJ)": 7.89, "r²SCAN-D4": 7.87, "B2GP-PLYP-D3(BJ)": 7.89, "CCSD(T)": 7.88}, {"member": "TiF2Cl", "note": "CCSD(T) is unsure, since its triples move it by 0.60 eV for this value.", "ωB97M-V": 9.39, "PBE0-D3(BJ)": 9.25, "r²SCAN-D4": 8.92, "B2GP-PLYP-D3(BJ)": 9.19, "CCSD(T)": 9.25}, {"member": "TiF2Cl2", "ωB97M-V": 11.59, "PBE0-D3(BJ)": 11.43, "r²SCAN-D4": 11.4, "B2GP-PLYP-D3(BJ)": 11.61, "CCSD(T)": 11.7}], "agreement": {"margin": 0.05, "all methods": {"on_each_member's_sign": {"agree": 3, "disagree": 0}, "on_each_pair's_order": {"agree": 3, "disagree": 0}}, "PBE0-D3(BJ) against ωB97M-V": {"on_each_member's_sign": {"agree": 3, "disagree": 0}, "on_each_pair's_order": {"agree": 3, "disagree": 0}, "mean_difference": -0.0867, "mean_absolute_difference_as_percent_of_the_mean_size": 1.2, "mean_absolute_difference_in_changes_between_members_as_percent_of_their_mean_size": 5.3}, "r²SCAN-D4 against ωB97M-V": {"on_each_member's_sign": {"agree": 3, "disagree": 0}, "on_each_pair's_order": {"agree": 3, "disagree": 0}, "mean_difference": -0.213, "mean_absolute_difference_as_percent_of_the_mean_size": 2.4, "mean_absolute_difference_in_changes_between_members_as_percent_of_their_mean_size": 13.1}, "B2GP-PLYP-D3(BJ) against ωB97M-V": {"on_each_member's_sign": {"agree": 3, "disagree": 0}, "on_each_pair's_order": {"agree": 3, "disagree": 0}, "mean_difference": -0.0467, "mean_absolute_difference_as_percent_of_the_mean_size": 0.9, "mean_absolute_difference_in_changes_between_members_as_percent_of_their_mean_size": 6.4}, "CCSD(T) against ωB97M-V": {"on_each_member's_sign": {"agree": 3, "disagree": 0}, "on_each_pair's_order": {"agree": 3, "disagree": 0}, "mean_difference": 0.0, "mean_absolute_difference_as_percent_of_the_mean_size": 1.0, "mean_absolute_difference_in_changes_between_members_as_percent_of_their_mean_size": 6.7}}}, {"quantity": "the adiabatic electron affinity, in eV", "methods_and_checks": ["Single points in PySCF, in a triple-zeta basis with diffuse functions (quadruple zeta for CCSD(T)), on ωB97X-D3(BJ) structures, with a shared spin–orbit shift and, unless the value is vertical, zero-point energy. A member may never have been made. Each ion has the lowest form that any start reached. Other isomers weren't searched for, and may lie lower. The check that follows covers only the members that are marked as within it. On 36 measured adiabatic electron affinities of transition metals' compounds (mostly oxides and carbonyls, with only two halides), ωB97M-V is off by a mean of 0.20 eV (9.8%), which passes the limit of 12% that was set beforehand, as do its trends."], "members": [{"member": "TiF2", "ωB97M-V": 1.07, "PBE0-D3(BJ)": 0.84, "r²SCAN-D4": 0.83, "B2GP-PLYP-D3(BJ)": 0.99, "CCSD(T)": 1.1}, {"member": "TiF2Cl", "note": "The singlet of TiF2Cl⁻ lies too close to its triplet to be sure of its spin.", "ωB97M-V": 1.45, "PBE0-D3(BJ)": 1.41, "r²SCAN-D4": 1.24, "B2GP-PLYP-D3(BJ)": 1.38, "CCSD(T)": 1.33}, {"member": "TiF2Cl2", "ωB97M-V": 2.67, "PBE0-D3(BJ)": 2.42, "r²SCAN-D4": 2.0, "B2GP-PLYP-D3(BJ)": 2.39, "CCSD(T)": 2.43}], "agreement": {"margin": 0.05, "all methods": {"on_each_member's_sign": {"agree": 3, "disagree": 0}, "on_each_pair's_order": {"agree": 3, "disagree": 0}}, "PBE0-D3(BJ) against ωB97M-V": {"on_each_member's_sign": {"agree": 3, "disagree": 0}, "on_each_pair's_order": {"agree": 3, "disagree": 0}, "mean_difference": -0.173, "mean_absolute_difference_as_percent_of_the_mean_size": 10.0, "mean_absolute_difference_in_changes_between_members_as_percent_of_their_mean_size": 13.1}, "r²SCAN-D4 against ωB97M-V": {"on_each_member's_sign": {"agree": 3, "disagree": 0}, "on_each_pair's_order": {"agree": 3, "disagree": 0}, "mean_difference": -0.373, "mean_absolute_difference_as_percent_of_the_mean_size": 21.6, "mean_absolute_difference_in_changes_between_members_as_percent_of_their_mean_size": 28.7}, "B2GP-PLYP-D3(BJ) against ωB97M-V": {"on_each_member's_sign": {"agree": 3, "disagree": 0}, "on_each_pair's_order": {"agree": 3, "disagree": 0}, "mean_difference": -0.143, "mean_absolute_difference_as_percent_of_the_mean_size": 8.3, "mean_absolute_difference_in_changes_between_members_as_percent_of_their_mean_size": 13.1}, "CCSD(T) against ωB97M-V": {"on_each_member's_sign": {"agree": 3, "disagree": 0}, "on_each_pair's_order": {"agree": 3, "disagree": 0}, "mean_difference": -0.11, "mean_absolute_difference_as_percent_of_the_mean_size": 7.5, "mean_absolute_difference_in_changes_between_members_as_percent_of_their_mean_size": 16.9}}}, {"quantity": "the peak of the total cross section for ionisation by electrons, in Å²", "methods_and_checks": ["The binary-encounter-Bethe (BEB) model, on PySCF's Hartree–Fock orbitals with its threshold moved to DFT's ionisation energy, or on G₀W₀'s levels from ωB97X-D3(BJ). Both have core potentials beyond Ne. On 1 measured peak cross section of a transition metal's compound, BEB on Hartree–Fock's levels is off by 0.30 Å² (2.0%), but that is too few to judge."], "members": [{"member": "TiF2", "BEB on Hartree–Fock's levels": 5.23, "BEB on G₀W₀'s levels": 6.34}, {"member": "TiF2Cl", "BEB on Hartree–Fock's levels": 7.67, "BEB on G₀W₀'s levels": 8.91}, {"member": "TiF2Cl2", "BEB on Hartree–Fock's levels": 10.0, "BEB on G₀W₀'s levels": 11.7}], "agreement": {"BEB on G₀W₀'s levels against BEB on Hartree–Fock's levels": {"on_each_member's_sign": {"agree": 3, "disagree": 0}, "on_each_pair's_order": {"agree": 3, "disagree": 0}, "mean_difference": 1.35, "mean_absolute_difference_as_percent_of_the_mean_size": 17.7, "mean_absolute_difference_in_changes_between_members_as_percent_of_their_mean_size": 12.4}}}, {"quantity": "the mean static electronic polarisability, in Å³", "methods_and_checks": ["ωB97M-V without its VV10 term, in PySCF, with all electrons in x2c-TZVPPall and diffuse functions. The polarisability is the electronic part alone, from the dipole in small static fields. The check that follows covers only the members that are marked as within it. On 16 measured polarisabilities (of hydrides, halides, three metallocenes and OsO4), ωB97M-V is off by a mean of 0.31 Å³ (3.6%), which passes the limit of 6% that was set beforehand, as do its trends."], "members": [{"member": "TiF2", "ωB97M-V": 7.92}, {"member": "TiF2Cl", "ωB97M-V": 6.83}, {"member": "TiF2Cl2", "ωB97M-V": 9.36}]}]}